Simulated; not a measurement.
{"formula": "KBiGeS4", "space_group": "P2_1/c", "property": "orbital make-up of the electronic states", "method": {"name": "r²SCAN+rVV10, with Löwdin's projections of the states", "program": "our DFT code", "known_error": "In our tests on 61 crystals, our DFT code and VASP agreed within 0.05 eV on a centre and 1 point on a share nine times in ten, but another choice of orbitals often changes a share by 10 to 60% of itself, and typically moves a centre by 0.1 eV, or by 0.3 for an early metal's d and 0.7 for a metal's p."}, "notes": ["Our DFT code projects the states on free atoms' orbitals, made orthogonal by Löwdin's method, and our own script averages over energy, so counts and shares are approximate.", "A shell's centre is the mean energy of the middle 80% of its filled states, over all its element's atoms, and its marks are the means around their 10% and 90% points. Its count includes its share of the bonds, so a formally empty shell has one too.", "Energies are from the valence-band top, and states are counted down to −17 eV. A shell may have gaps between its marks, so its centre is a mean and needn't be a level. Weight in a distant band can pull a mark far out, and the centre too.", "The shares of the highest filled and the lowest empty state are means over any states that are degenerate with them. Those within 0.3 eV can differ, since a flatter band nearby can outweigh that state.", "The rest of the states lies in shells that aren't named, such as most elements' outer s, or in no orbital, as between the atoms. Most metals' empty p shells aren't projected on, so their neighbours' counts and shares take in part of that weight.", "These states are calculated without spin–orbit coupling, which would split Bi 6p.", "The remaining notes are on the crystal's structure and ground state.", "Without spin–orbit coupling, the gap in r²SCAN+rVV10 of a compound of Pb, Bi or Po can be far wider than the real one, as it is in PbTe and Bi₂Te₃.", "With spin–orbit coupling a gap in r²SCAN+rVV10 is usually too narrow, so it needn't be nearer the real one than the gap without."], "values": {"filled_shells": {"K 3p": {"electrons_per_atom": 6.0, "centre_eV": -12.84, "lower_mark_eV": -13.0, "upper_mark_eV": -12.5}, "Bi 6s": {"electrons_per_atom": 2.0, "centre_eV": -9.55, "lower_mark_eV": -13.1, "upper_mark_eV": -2.9}, "Bi 6p": {"electrons_per_atom": 2.1, "centre_eV": null, "lower_mark_eV": null, "upper_mark_eV": -1.6}, "Ge 4s": {"electrons_per_atom": 1.2, "centre_eV": -9.79, "lower_mark_eV": -14.1, "upper_mark_eV": -6.5}, "Ge 4p": {"electrons_per_atom": 2.2, "centre_eV": null, "lower_mark_eV": null, "upper_mark_eV": -2.3}, "S 3p": {"electrons_per_atom": 4.7, "centre_eV": -1.85, "lower_mark_eV": -4.8, "upper_mark_eV": -0.4}}, "shares_within_0.3_eV_of_the_valence_band_top_percent": {"S 3p": 91, "Bi 6s": 5, "Bi 6p": 1, "Ge 4p": 1, "the rest": 2}, "shares_within_0.3_eV_of_the_conduction_band_bottom_percent": {"Bi 6p": 47, "S 3p": 29, "Ge 4s": 10, "Ge 4p": 2, "the rest": 12}, "shares_of_the_highest_filled_state_percent": {"S 3p": 90, "Bi 6s": 7, "Bi 6p": 1, "Ge 4p": 1, "the rest": 2}, "shares_of_the_lowest_empty_state_percent": {"Bi 6p": 47, "S 3p": 27, "Ge 4s": 11, "Ge 4p": 2, "the rest": 13}}, "structure": {"cell": {"a": 6.587, "b": 6.751, "c": 17.085, "beta": 107.78}, "sites": [["K", "4e", 0.2266, 0.2486, 0.4655], ["Bi", "4e", 0.2627, 0.2012, 0.2184], ["Ge", "4e", 0.2906, 0.7335, 0.8448], ["S", "4e", 0.08, 0.7487, 0.4226], ["S", "4e", 0.0873, 0.6775, 0.7156], ["S", "4e", 0.4788, 0.5108, 0.1303], ["S", "4e", 0.5043, 0.0011, 0.1394]], "relaxed_in": "r²SCAN+rVV10", "starting_structure": "a measured one from the Crystallography Open Database"}, "ground_state": {"method": "r²SCAN+rVV10", "program": "our DFT code", "energy_above_hull_meV_per_atom": 0, "magnetic_order": "none"}, "notes_on_the_results": {"notes": ["Part of Bi 6p lies far down, among the s bands, which pull its lower mark down to −11.0 eV, and can pull its centre too, which comes out at −3.66 eV, so neither is given as a value.", "Part of Ge 4p lies far down, among the s bands, which pull its lower mark down to −12.5 eV, and can pull its centre too, which comes out at −6.27 eV, so neither is given as a value.", "The highest energy at which K 3p holds most of the states is −12.68 eV, with no empty range between that and the next filled states."]}, "run_times": {"this_property": ["Our DFT code, r²SCAN+rVV10 single point with density of states (28 atoms, 48 k-points, 288-point k-mesh for the density of states): 1.9 min on 16 vCPUs (AMD EPYC)."]}}